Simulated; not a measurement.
{"formula": "Ca3Tl", "space_group": "Fm-3m", "property": "phonon-limited electrical resistivity", "method": {"name": "An attempt at harmonic phonons and their coupling to the electrons by linear response in PBEsol, with spin–orbit coupling", "program": "dft", "known_error": "In our tests on 16 heavy metals it gave 0.6 to 1.3 times the measured resistivities, and typically 0.85 times."}, "notes": ["The second relaxation has no spin–orbit coupling.", "It's in PBEsol since we don't run r²SCAN's linear response with spin–orbit coupling.", "The remaining notes are on the crystal's structure and ground state.", "A real form can lie above another if it is made at high pressure or temperature. DFT can also misrank two forms, as r²SCAN puts rutile above anatase, and hcp Co above bcc."], "values": {"resistivity_300K_microohm_cm": null}, "structure": {"cell": {"a": 8.05}, "sites": [["Ca", "4a", 0, 0, 0], ["Ca", "8c", 0.25, 0.25, 0.25], ["Tl", "4b", 0.5, 0.5, 0.5]], "relaxed_in": "r²SCAN", "starting_structure": "a calculated one from the Materials Project"}, "ground_state": {"method": "r²SCAN", "program": "dft", "energy_above_hull_meV_per_atom": 150, "magnetic_order": "none"}, "notes_on_the_results": {"notes": ["No value is given. In PBEsol it has an imaginary harmonic phonon, of 3.6i meV at q = (1, 0, 0) in the reciprocal axes of the cell that is given. The crystal may distort, or be held by its atoms' own motion, or the functional may be wrong. A mode this small can also come from too few k-points. Over the two modes of that frequency, Ca has 89% of the atoms' mean square displacement and Tl 11%. Of the mean square motion between Ca and its nearest neighbours (Ca and Tl), 3% is along the bonds and the rest across them. For the linear response, the crystal was first relaxed again in PBEsol, where its volume is 3.7% smaller.", "The remaining notes are on the crystal's structure and ground state.", "Another structure of this formula, one from OQMD in space group P6_3cm, lies 136 meV per atom below the crystal."]}, "run_times": {"this_property": ["PBEsol single point (4 atoms, 4×4×4 k-mesh): 3 s on 4 vCPUs (Intel Xeon).", "PBEsol relaxation, 2 runs (4 atoms, 4 steps): 6 s (7×7×7 k-mesh) and 11 s (12×12×12 k-mesh) on 4 vCPUs (Intel Xeon).", "PBEsol+SOC DFPT electron–phonon coupling with its ground state, Boltzmann resistivity and Eliashberg equations, stopped early after an imaginary phonon (4 atoms, 432 k-points, 16-point q-mesh): 2.8 min on 60 vCPUs (Intel Xeon).", "Together these used 2.8 vCPU-hours."]}}